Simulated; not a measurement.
{"formula": "RbCu3Sc2S5", "space_group": "Cmcm", "property": "refractive index and optical absorption", "method": {"name": "r²SCAN by independent particles, moved to HSE06's gap, without excitons, local fields, phonons or spin–orbit coupling", "program": "dft", "known_error": "In our tests on 54 crystals with direct gaps over 1.2 eV, it missed the refractive index measured below the gap by 3% on average, while Abbe numbers were about a quarter too high, and absorption near the edge was often only half the measured."}, "notes": ["The onsets share the error of HSE06's gap. In our tests on 80 compounds of Cu or Ag, HSE06 missed the measured gap by 0.35 eV on average, and was usually too narrow.", "The remaining notes are on the crystal's structure and ground state.", "r²SCAN puts Cu's and Ag's filled d levels too high, so such a compound's gap is typically 0.6 to 1.1 eV too narrow, and can close."], "structure": {"cell": {"a": 3.806, "b": 13.705, "c": 15.774}, "sites": [["Rb", "4c", 0, 0.0649, 0.25], ["Cu", "4c", 0, 0.3496, 0.25], ["Cu", "8f", 0, 0.4177, 0.5395], ["Sc", "8f", 0, 0.1932, 0.5941], ["S", "4c", 0, 0.7594, 0.25], ["S", "8f", 0, 0.1733, 0.0675], ["S", "8f", 0, 0.4337, 0.1138]], "relaxed_in": "r²SCAN", "starting_structure": "a guess, made by putting other elements into another crystal's structure, and relaxing or resizing it with learned potentials"}, "values": {"refractive_index_at_long_wavelengths": 2.72, "electronic_permittivity": 7.41, "refractive_index_at_589_nm": 3.08, "refractive_index_at_589_nm_by_polarisation": {"along a": 3.02, "along b": 3.03, "along c": 3.2}, "birefringence_at_long_wavelengths": 0.113, "birefringence_at_589_nm": 0.187, "abbe_number": null, "onset_of_direct_absorption_at_1_per_μm_eV": 2.38, "onset_above_band_gap_eV": 0.28, "onset_of_direct_absorption_at_10_per_μm_eV": 2.73, "direct_absorption_at_589_nm_per_μm": 0, "efficiency_of_an_ideal_solar_cell_0.5_μm_thick_by_direct_absorption_percent": 13.5}, "ground_state": {"method": "r²SCAN", "program": "dft", "energy_above_hull_meV_per_atom": 0, "magnetic_order": "none"}, "notes_on_the_results": {"notes": ["Every transition is moved up by 0.82 eV, which makes the least direct gap 2.11 eV, as in HSE06. That is also its band gap.", "The transition across r²SCAN's least direct gap, at Γ, is forbidden or nearly so: its Kane energy 2|p|²/m is under 0.01 eV. The first transition at that point whose mean Kane energy is 1 eV or more lies 0.51 eV higher.", "Some polarisation reaches 1 per μm at 2.35 eV, and at 2.45 eV all of them do, a spread of 0.09 eV. By axis, it is first reached at 2.35 eV along a, 2.39 eV along b and 2.45 eV along c.", "Up to 9 eV, the mean ε₂, smoothed by 0.1 eV, has peaks of 9.0 at 3.3 eV, 8.1 at 4.0 eV and 6.6 at 8.4 eV.", "The mean index rises by 0.4935 from 656 to 486 nm, for an Abbe number of 4.2, which doesn't count, since the crystal absorbs at or near those wavelengths.", "Sunlight (AM1.5G) offers 12.3 mA/cm² above the band gap of 2.11 eV, of which a film 500 nm thick on a mirror, with no reflection at its front, absorbs 8.1. With only the radiative loss of a perfect absorber with that gap, a film's efficiency would be 13.5%."]}, "run_times": {"this_property": ["HSE06 single point with band energies (22 atoms, 40 k-points, bands at 4 k-points): 38 s on 32 vCPUs (Intel Xeon).", "r²SCAN single point with independent-particle optics (22 atoms, 48 k-points, 24-point k-mesh for the optics, 219 bands, k·p interpolation between the k-points): 2.7 min on 4 vCPUs (Intel Xeon).", "r²SCAN single point with independent-particle optics (22 atoms, 48 k-points, 1 k-point for the optics, 51 empty bands): 52 s on 4 vCPUs (Intel Xeon).", "Together these used 35 vCPU-minutes."]}}